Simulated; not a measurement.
{"formula": "LiUO2(AsO4)·4H2O", "space_group": "P4/n", "property": "effective masses", "method": {"name": "r²SCAN+rVV10 without spin–orbit coupling or phonons, as the bare bands' conductivity masses, averaged over each edge's carriers at 300 K", "program": "The DFT code and BoltzTraP2 26.3.1"}, "notes": ["A carrier's mass is the harmonic mean over directions.", "The distance to the next band is the least at one k-point, among the states within 0.1 eV of the edge.", "A density-of-states mass gives the effective density of states at 300 K, and can lie under the conductivity mass where a band isn't parabolic.", "Values are capped at 50 mₑ. A heavier mass is only rough, and the interpolation's noise can make it far too light.", "In reality an actinide's 5f bands are much changed by spin–orbit coupling and by correlation, which are left out, so the figures for any edge that is made of them are only a rough guide.", "The remaining notes are on the crystal's structure and ground state.", "Where empty 5f levels set the gap, that in r²SCAN+rVV10 can be far narrower than a hybrid functional's, and we haven't tested it against measurement.", "With spin–orbit coupling a gap in r²SCAN+rVV10 is usually too narrow, so it needn't be nearer the real one than the gap without."], "caution": "Some of these results are doubtful; see the notes after them.", "structure": {"origin_choice": 2, "cell": {"a": 6.993, "c": 9.052}, "sites": [["Li", "2a", 0.25, 0.75, 0], ["U", "2c", 0.25, 0.25, 0.3889], ["H", "8g", 0.0807, 0.1087, 0.8918], ["H", "8g", 0.0717, 0.8376, 0.2229], ["As", "2b", 0.25, 0.75, 0.5], ["O", "2c", 0.25, 0.25, 0.1914], ["O", "2c", 0.25, 0.25, 0.5863], ["O", "8g", 0.0283, 0.8052, 0.1231], ["O", "8g", 0.0713, 0.6824, 0.6134]], "relaxed_in": "r²SCAN+rVV10", "starting_structure": "a measured one, of the deuterated compound, from the Crystallography Open Database"}, "values": {"electron_mass_mₑ": "over 50", "electron_masses_by_direction_mₑ": {"in the ab plane": "over 50", "along c": "over 50"}, "electron_density_of_states_mass_mₑ": 41, "effective_density_of_conduction_states_at_300_K_per_cm3": 6.6e+21, "conduction_bottom_at": "Γ", "distance_to_the_next_conduction_band_eV": 0.0, "hole_mass_mₑ": 27, "hole_mass_within_layers_mₑ": 27, "hole_density_of_states_mass_mₑ": 16, "effective_density_of_valence_states_at_300_K_per_cm3": 1.6e+21, "valence_top_at": "Z", "distance_to_the_next_valence_band_eV": 0.0}, "ground_state": {"method": "r²SCAN+rVV10", "program": "dft", "energy_above_hull_meV_per_atom": 0, "magnetic_order": "none"}, "notes_on_the_results": {"notes": ["The conduction band comes within 0.02 eV of its bottom at Z too.", "Electrons, whose edge lies at Γ: 820 mₑ in the ab plane and over 100000 along c, with a harmonic mean of 1200. Their band comes within 0.02 eV of that edge at Z, where the gap counts as direct. Their density-of-states mass, with all bands and valleys, is 41.2 mₑ. At the edge's own wavevector, the next band lies 0.01 eV higher. Among the states within 0.1 eV of the edge, that vertical distance falls to zero.", "With spin–orbit coupling the conduction bottom is at A, so the electrons' masses may differ from these."], "on_the_method": {"known_error": "We have no test on bands as narrow as its electrons' and holes', whose masses depend strongly on the functional, and whose real carriers often hop as small polarons."}}, "run_times": {"this_property": ["r²SCAN+rVV10 single point with band energies, 5 runs (42 atoms, 36 k-points): from 12 s (bands at 1 k-point) to 66 s (bands at 320 k-points) on 16 vCPUs (AMD EPYC), summing to 3.1 min.", "BoltzTraP2, band interpolation and Boltzmann transport (42 atoms, 12 bands, 74 irreducible k-points): 4 s on 4 vCPUs (Intel Xeon).", "Together these used 50 vCPU-minutes."]}}